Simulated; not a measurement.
{"material": "amorphous Hf₂La₂O₇ on 4H-SiC", "family": "amorphous insulators on GaN and silicon carbide", "design": {"channel": "4H-SiC", "host": "Hf", "guest": "La", "share": 0.5, "nitrogen": 0}, "what": "one periodic stack of amorphous Hf₂La₂O₇ and 4H-SiC(0001), with two interfaces", "formula": "Hf16La16C120H24O68Si120", "method": "Quenched from the melt with the learned potential PET-MAD, and partly relaxed in r²SCAN with the channel's inner planes held. The barriers use this stack's line-up, HSE06 edges for the channel, and dielectric-dependent PBE0 edges for the vibrating glass. The channel is two mirrored halves, whose backs are capped with hydrogen and face each other across a gap.", "check_against_measurements": {"summary": "Barriers for holes were compared with 18 photoemission values from three groups, mostly of simple oxides on GaN. A change of insulator within one group's values was 0.63 eV off, against 1.03 eV for predicting no change, but among the metal oxides alone it was hardly better than predicting no change. Barriers for electrons failed the same check (1.6 eV off, no better than no change), and oxynitrides, the interface's own dipole and the other properties are unchecked.", "properties": {"barrier for holes": {"bar": "missed, with an error in a change of 0.63 eV, where 0.5 was allowed and predicting no change gives 1.03", "least_change_taken_as_resolved": "0.65 eV"}}, "failed": {"barrier for electrons": "an error in a change of 1.63 eV, against a bar of 0.50 and 1.60 for predicting no change"}}, "known_limit": "Against 12 measured cases on GaN and SiC, ten of this method's conduction edges were within about 0.8 eV, as often high as low. MgO's was about 3 eV too low, and that of an oxide of Al and Ti 1.5 eV too high. So a change in the barrier for electrons between insulators was no better than predicting none.", "caveats": ["By our own rule, a cell is partly crystallised if its cations' strongest Bragg peak is over half a perfect crystal's. Glassy ones have 0.15 to 0.4 of it, and some lie between.", "The hybrid's gaps of these glasses can miss those of real films by about 2 eV either way. Silica's is 9.9 eV against a measured 8.9 (Afanas'ev and Stesmans, 2000), and MgO's barriers on GaN are 2.3 eV for holes and 0.1 for electrons, against a measured 1.2 and 2.8 (Supardan and colleagues, 2019)."], "against_photoemission": "This very pair wasn't compared. In the check's Al₂Hf₂O₇ on 4H-SiC, the insulator's conduction edge over the channel's valence edge is 0.24 eV below one group's measured value, and the barrier for holes is 1.01 eV above one group's measured value. In the check's HfO₂ on 4H-SiC, the insulator's conduction edge over the channel's valence edge is 0.23 eV above one group's measured value, and the barrier for holes is 0.57 eV above one group's measured value. This design may miss by another amount.", "quench_ps": 13.8, "partly_crystallised": false, "strongest_bragg_peak_of_the_cations": 0.298, "barriers_ev": {"electrons": 0.647, "holes": 1.981}, "r2scan_gap_at_one_k_point_ev": 1.19, "largest_force_left_ev_angstrom": 0.107, "structure_from_learned_potential": {"lattice_angstrom": [[9.228, 5.328, 0.0], [-9.228, 5.328, 0.0], [0.0, 0.0, 45.235]], "sites_fractional": [["Si", 0.9968, 0.5037, 0.6067], ["Si", 0.1613, 0.8357, 0.6071], ["Si", 0.0009, 0.0001, 0.6054], ["Si", 0.1575, 0.3287, 0.6064], ["Si", 0.3278, 0.6683, 0.6094], ["Si", 0.3311, 0.1693, 0.6058], ["Si", 0.496, 0.5034, 0.6051], ["Si", 0.6653, 0.8334, 0.6063], ["Si", 0.4928, 0.0025, 0.6075], ["Si", 0.6627, 0.3375, 0.6054], ["Si", 0.8342, 0.6709, 0.6029], ["Si", 0.8309, 0.1693, 0.5974], ["C", 0.1642, 0.6693, 0.593], ["C", 0.3296, 0.0011, 0.5923], ["C", 0.1641, 0.1673, 0.5918], ["C", 0.3261, 0.4999, 0.5936], ["C", 0.4971, 0.8356, 0.5939], ["C", 0.4973, 0.336, 0.5914], ["C", 0.6647, 0.6687, 0.591], ["C", 0.8331, 0.002, 0.5921], ["C", 0.6621, 0.1682, 0.5927], ["C", 0.8304, 0.5005, 0.5915], ["C", 0.9988, 0.8364, 0.5905], ["C", 0.997, 0.337, 0.5911], ["Si", 0.1668, 0.6677, 0.551], ["Si", 0.3322, 0.9993, 0.5506], ["Si", 0.1668, 0.1668, 0.5502], ["Si", 0.3319, 0.5002, 0.551], ["Si", 0.4982, 0.8329, 0.5513], ["Si", 0.4995, 0.3341, 0.55], ["Si", 0.6658, 0.6667, 0.5498], ["Si", 0.8334, 0.9997, 0.5494], ["Si", 0.665, 0.1667, 0.5495], ["Si", 0.833, 0.5002, 0.5499], ["Si", 0.0006, 0.8342, 0.5496], ["Si", 0.0005, 0.3349, 0.5492], ["C", 0.1667, 0.5, 0.5364], ["C", 0.3333, 0.8333, 0.5364], ["C", 0.1667, 1.0, 0.5364], ["C", 0.3333, 0.3333, 0.5364], ["C", 0.5, 0.6667, 0.5364], ["C", 0.5, 0.1667, 0.5364], ["C", 0.6667, 0.5, 0.5364], ["C", 0.8333, 0.8333, 0.5364], ["C", 0.6667, 1.0, 0.5364], ["C", 0.8333, 0.3333, 0.5364], ["C", 0.0, 0.6667, 0.5364], ["C", 0.0, 0.1667, 0.5364], ["Si", 0.1667, 0.5, 0.4945], ["Si", 0.3333, 0.8333, 0.4945], ["Si", 0.1667, 1.0, 0.4945], ["Si", 0.3333, 0.3333, 0.4945], ["Si", 0.5, 0.6667, 0.4945], ["Si", 0.5, 0.1667, 0.4945], ["Si", 0.6667, 0.5, 0.4945], ["Si", 0.8333, 0.8333, 0.4945], ["Si", 0.6667, 1.0, 0.4945], ["Si", 0.8333, 0.3333, 0.4945], ["Si", 0.0, 0.6667, 0.4945], ["Si", 0.0, 0.1667, 0.4945], ["C", 0.1667, 0.6667, 0.4806], ["C", 0.3333, 0.0, 0.4806], ["C", 0.1667, 0.1667, 0.4806], ["C", 0.3333, 0.5, 0.4806], ["C", 0.5, 0.8333, 0.4806], ["C", 0.5, 0.3333, 0.4806], ["C", 0.6667, 0.6667, 0.4806], ["C", 0.8333, 0.0, 0.4806], ["C", 0.6667, 0.1667, 0.4806], ["C", 0.8333, 0.5, 0.4806], ["C", 0.0, 0.8333, 0.4806], ["C", 0.0, 0.3333, 0.4806], ["Si", 0.1667, 0.6667, 0.4388], ["Si", 0.3333, 0.0, 0.4388], ["Si", 0.1667, 0.1667, 0.4388], ["Si", 0.3333, 0.5, 0.4388], ["Si", 0.5, 0.8333, 0.4388], ["Si", 0.5, 0.3333, 0.4388], ["Si", 0.6667, 0.6667, 0.4388], ["Si", 0.8333, 0.0, 0.4388], ["Si", 0.6667, 0.1667, 0.4388], ["Si", 0.8333, 0.5, 0.4388], ["Si", 0.0, 0.8333, 0.4388], ["Si", 0.0, 0.3333, 0.4388], ["C", 1.0, 0.5, 0.425], ["C", 0.1667, 0.8333, 0.425], ["C", 0.0, 0.0, 0.425], ["C", 0.1667, 0.3333, 0.425], ["C", 0.3333, 0.6667, 0.425], ["C", 0.3333, 0.1667, 0.425], ["C", 0.5, 0.5, 0.425], ["C", 0.6667, 0.8333, 0.425], ["C", 0.5, 1.0, 0.425], ["C", 0.6667, 0.3333, 0.425], ["C", 0.8333, 0.6667, 0.425], ["C", 0.8333, 0.1667, 0.425], ["Si", 1.0, 0.5, 0.3832], ["Si", 0.1667, 0.8333, 0.3832], ["Si", 0.0, 0.0, 0.3832], ["Si", 0.1667, 0.3333, 0.3832], ["Si", 0.3333, 0.6667, 0.3832], ["Si", 0.3333, 0.1667, 0.3832], ["Si", 0.5, 0.5, 0.3832], ["Si", 0.6667, 0.8333, 0.3832], ["Si", 0.5, 1.0, 0.3832], ["Si", 0.6667, 0.3333, 0.3832], ["Si", 0.8333, 0.6667, 0.3832], ["Si", 0.8333, 0.1667, 0.3832], ["C", 0.1667, 0.6667, 0.3692], ["C", 0.3333, 0.0, 0.3692], ["C", 0.1667, 0.1667, 0.3692], ["C", 0.3333, 0.5, 0.3692], ["C", 0.5, 0.8333, 0.3692], ["C", 0.5, 0.3333, 0.3692], ["C", 0.6667, 0.6667, 0.3692], ["C", 0.8333, 0.0, 0.3692], ["C", 0.6667, 0.1667, 0.3692], ["C", 0.8333, 0.5, 0.3692], ["C", 0.0, 0.8333, 0.3692], ["C", 0.0, 0.3333, 0.3692], ["H", 0.1667, 0.6667, 0.3456], ["H", 0.3333, 0.0, 0.3456], ["H", 0.1667, 0.1667, 0.3456], ["H", 0.3333, 0.5, 0.3456], ["H", 0.5, 0.8333, 0.3456], ["H", 0.5, 0.3333, 0.3456], ["H", 0.6667, 0.6667, 0.3456], ["H", 0.8333, 0.0, 0.3456], ["H", 0.6667, 0.1667, 0.3456], ["H", 0.8333, 0.5, 0.3456], ["H", 0.0, 0.8333, 0.3456], ["H", 0.0, 0.3333, 0.3456], ["Si", 0.0016, 0.5012, 0.0007], ["Si", 0.1694, 0.8396, 0.9988], ["Si", 0.0, 0.0029, 0.001], ["Si", 0.1659, 0.336, 0.9989], ["Si", 0.3353, 0.6714, 0.999], ["Si", 0.3377, 0.1721, 0.9978], ["Si", 0.4998, 0.5019, 0.9985], ["Si", 0.6666, 0.8353, 0.0014], ["Si", 0.5006, 0.0083, 0.0004], ["Si", 0.6711, 0.3364, 0.001], ["Si", 0.8346, 0.6665, 0.0], ["Si", 0.8312, 0.1674, 0.0], ["C", 0.1686, 0.6707, 0.013], ["C", 0.333, 0.0051, 0.0136], ["C", 0.1687, 0.1703, 0.0124], ["C", 0.3335, 0.5024, 0.0127], ["C", 0.5001, 0.8374, 0.0135], ["C", 0.5018, 0.3372, 0.0131], ["C", 0.6668, 0.6668, 0.0133], ["C", 0.8335, 0.002, 0.0143], ["C", 0.6684, 0.1696, 0.0148], ["C", 0.8369, 0.5037, 0.0144], ["C", 0.0002, 0.8353, 0.0135], ["C", 0.0003, 0.3337, 0.0138], ["Si", 0.1673, 0.6677, 0.0552], ["Si", 0.3331, 0.0012, 0.0553], ["Si", 0.1675, 0.1675, 0.0551], ["Si", 0.3332, 0.5003, 0.0551], ["Si", 0.4996, 0.8339, 0.0555], ["Si", 0.4999, 0.3338, 0.0552], ["Si", 0.6664, 0.666, 0.0555], ["Si", 0.8333, 0.0005, 0.056], ["Si", 0.6669, 0.167, 0.056], ["Si", 0.8341, 0.5008, 0.0559], ["Si", 0.0001, 0.8335, 0.0555], ["Si", 0.0002, 0.3333, 0.0556], ["C", 0.1667, 0.5, 0.0695], ["C", 0.3333, 0.8333, 0.0695], ["C", 0.1667, 1.0, 0.0695], ["C", 0.3333, 0.3333, 0.0695], ["C", 0.5, 0.6667, 0.0695], ["C", 0.5, 0.1667, 0.0695], ["C", 0.6667, 0.5, 0.0695], ["C", 0.8333, 0.8333, 0.0695], ["C", 0.6667, 1.0, 0.0695], ["C", 0.8333, 0.3333, 0.0695], ["C", 0.0, 0.6667, 0.0695], ["C", 0.0, 0.1667, 0.0695], ["Si", 0.1667, 0.5, 0.1113], ["Si", 0.3333, 0.8333, 0.1113], ["Si", 0.1667, 1.0, 0.1113], ["Si", 0.3333, 0.3333, 0.1113], ["Si", 0.5, 0.6667, 0.1113], ["Si", 0.5, 0.1667, 0.1113], ["Si", 0.6667, 0.5, 0.1113], ["Si", 0.8333, 0.8333, 0.1113], ["Si", 0.6667, 1.0, 0.1113], ["Si", 0.8333, 0.3333, 0.1113], ["Si", 0.0, 0.6667, 0.1113], ["Si", 0.0, 0.1667, 0.1113], ["C", 0.1667, 0.6667, 0.1253], ["C", 0.3333, 0.0, 0.1253], ["C", 0.1667, 0.1667, 0.1253], ["C", 0.3333, 0.5, 0.1253], ["C", 0.5, 0.8333, 0.1253], ["C", 0.5, 0.3333, 0.1253], ["C", 0.6667, 0.6667, 0.1253], ["C", 0.8333, 0.0, 0.1253], ["C", 0.6667, 0.1667, 0.1253], ["C", 0.8333, 0.5, 0.1253], ["C", 0.0, 0.8333, 0.1253], ["C", 0.0, 0.3333, 0.1253], ["Si", 0.1667, 0.6667, 0.167], ["Si", 0.3333, 0.0, 0.167], ["Si", 0.1667, 0.1667, 0.167], ["Si", 0.3333, 0.5, 0.167], ["Si", 0.5, 0.8333, 0.167], ["Si", 0.5, 0.3333, 0.167], ["Si", 0.6667, 0.6667, 0.167], ["Si", 0.8333, 0.0, 0.167], ["Si", 0.6667, 0.1667, 0.167], ["Si", 0.8333, 0.5, 0.167], ["Si", 0.0, 0.8333, 0.167], ["Si", 0.0, 0.3333, 0.167], ["C", 1.0, 0.5, 0.1808], ["C", 0.1667, 0.8333, 0.1808], ["C", 0.0, 0.0, 0.1808], ["C", 0.1667, 0.3333, 0.1808], ["C", 0.3333, 0.6667, 0.1808], ["C", 0.3333, 0.1667, 0.1808], ["C", 0.5, 0.5, 0.1808], ["C", 0.6667, 0.8333, 0.1808], ["C", 0.5, 1.0, 0.1808], ["C", 0.6667, 0.3333, 0.1808], ["C", 0.8333, 0.6667, 0.1808], ["C", 0.8333, 0.1667, 0.1808], ["Si", 1.0, 0.5, 0.2226], ["Si", 0.1667, 0.8333, 0.2226], ["Si", 0.0, 0.0, 0.2226], ["Si", 0.1667, 0.3333, 0.2226], ["Si", 0.3333, 0.6667, 0.2226], ["Si", 0.3333, 0.1667, 0.2226], ["Si", 0.5, 0.5, 0.2226], ["Si", 0.6667, 0.8333, 0.2226], ["Si", 0.5, 1.0, 0.2226], ["Si", 0.6667, 0.3333, 0.2226], ["Si", 0.8333, 0.6667, 0.2226], ["Si", 0.8333, 0.1667, 0.2226], ["C", 0.1667, 0.6667, 0.2366], ["C", 0.3333, 0.0, 0.2366], ["C", 0.1667, 0.1667, 0.2366], ["C", 0.3333, 0.5, 0.2366], ["C", 0.5, 0.8333, 0.2366], ["C", 0.5, 0.3333, 0.2366], ["C", 0.6667, 0.6667, 0.2366], ["C", 0.8333, 0.0, 0.2366], ["C", 0.6667, 0.1667, 0.2366], ["C", 0.8333, 0.5, 0.2366], ["C", 0.0, 0.8333, 0.2366], ["C", 0.0, 0.3333, 0.2366], ["H", 0.1667, 0.6667, 0.2602], ["H", 0.3333, 0.0, 0.2602], ["H", 0.1667, 0.1667, 0.2602], ["H", 0.3333, 0.5, 0.2602], ["H", 0.5, 0.8333, 0.2602], ["H", 0.5, 0.3333, 0.2602], ["H", 0.6667, 0.6667, 0.2602], ["H", 0.8333, 0.0, 0.2602], ["H", 0.6667, 0.1667, 0.2602], ["H", 0.8333, 0.5, 0.2602], ["H", 0.0, 0.8333, 0.2602], ["H", 0.0, 0.3333, 0.2602], ["La", 0.1173, 0.5358, 0.6836], ["O", 0.7941, 0.665, 0.6935], ["La", 0.2849, 0.9102, 0.7288], ["O", 0.0518, 0.6489, 0.8754], ["O", 0.6811, 0.8821, 0.7206], ["O", 0.9881, 0.1807, 0.9106], ["Hf", 0.6271, 0.6982, 0.8817], ["O", 0.5008, 0.4109, 0.8075], ["O", 0.6521, 0.3402, 0.6419], ["O", 0.2981, 0.1176, 0.7034], ["La", 0.7418, 0.5123, 0.7353], ["La", 0.0428, 0.8659, 0.8612], ["O", 0.7024, 0.5759, 0.8963], ["O", 0.8308, 0.1675, 0.9638], ["Hf", 0.8377, 0.8348, 0.9411], ["Hf", 0.4642, 0.1755, 0.6742], ["O", 0.5693, 0.3713, 0.6945], ["O", 0.8409, 0.3719, 0.9087], ["O", 0.4648, 0.9384, 0.7683], ["La", 0.3496, 0.3196, 0.8528], ["O", 0.7185, 0.8928, 0.7786], ["La", 0.8137, 0.4431, 0.8619], ["O", 0.6846, 0.3439, 0.9655], ["Hf", 0.523, 0.7888, 0.7518], ["O", 0.0807, 0.0619, 0.7553], ["O", 0.0929, 0.7516, 0.6992], ["Hf", 0.3318, 0.8248, 0.8038], ["O", 0.5027, 0.0231, 0.9649], ["O", 0.545, 0.6075, 0.7572], ["O", 0.0003, 0.4922, 0.9644], ["La", 0.4993, 0.2084, 0.7853], ["O", 0.5411, 0.0743, 0.7014], ["O", 0.4892, 0.5894, 0.8496], ["O", 0.8349, 0.668, 0.9627], ["O", 0.8683, 0.7501, 0.7646], ["O", 0.8777, 0.1534, 0.746], ["O", 0.9178, 0.5055, 0.7698], ["O", 0.4467, 0.6719, 0.9047], ["O", 0.9752, 0.9748, 0.6994], ["O", 0.9933, 0.4967, 0.6421], ["La", 0.1725, 0.1144, 0.9238], ["O", 0.3749, 0.0317, 0.8214], ["O", 0.3261, 0.6728, 0.6455], ["O", 0.3501, 0.3628, 0.9068], ["O", 0.5425, 0.2616, 0.8636], ["O", 0.1413, 0.8398, 0.6425], ["Hf", 0.7596, 0.2027, 0.7185], ["O", 0.9896, 0.8578, 0.9112], ["O", 0.8747, 0.4064, 0.707], ["O", 0.3896, 0.3021, 0.756], ["O", 0.4946, 0.0256, 0.6433], ["La", 0.233, 0.5871, 0.8605], ["O", 0.132, 0.2971, 0.6991], ["Hf", 0.8667, 0.9514, 0.7458], ["La", 0.0061, 0.3542, 0.7894], ["O", 0.875, 0.6626, 0.8258], ["O", 0.1625, 0.3418, 0.9615], ["Hf", 0.9867, 0.8192, 0.6732], ["O", 0.1866, 0.8512, 0.777], ["O", 0.3382, 0.1769, 0.6414], ["Hf", 0.212, 0.2218, 0.7308], ["O", 0.5094, 0.5169, 0.6411], ["Hf", 0.3283, 0.5091, 0.9345], ["La", 0.5449, 0.9085, 0.9306], ["O", 0.996, 0.991, 0.6418], ["O", 0.2864, 0.9952, 0.8898], ["O", 0.2236, 0.4007, 0.8181], ["O", 0.6638, 0.2669, 0.75], ["O", 0.9909, 0.9997, 0.9639], ["Hf", 0.9927, 0.6887, 0.7895], ["O", 0.1134, 0.299, 0.641], ["O", 0.3447, 0.1853, 0.9615], ["O", 0.3746, 0.7482, 0.7184], ["O", 0.1678, 0.8441, 0.9629], ["O", 0.7362, 0.8786, 0.9085], ["O", 0.8116, 0.1301, 0.6789], ["Hf", 0.4499, 0.04, 0.8641], ["O", 0.8937, 0.3011, 0.837], ["O", 0.7808, 0.8408, 0.8522], ["O", 0.3818, 0.8234, 0.8477], ["Hf", 0.9971, 0.142, 0.6721], ["O", 0.6826, 0.8382, 0.6415], ["La", 0.5734, 0.3613, 0.9285], ["La", 0.0555, 0.6718, 0.9283], ["Hf", 0.3679, 0.4629, 0.7822], ["O", 0.8438, 0.6733, 0.6392], ["O", 0.6733, 0.8355, 0.965], ["Hf", 0.6669, 0.519, 0.6632], ["O", 0.152, 0.4952, 0.9132], ["O", 0.1071, 0.107, 0.8618], ["O", 0.4917, 0.5022, 0.9614], ["O", 0.1943, 0.3831, 0.7563], ["O", 0.3434, 0.6729, 0.9623], ["O", 0.6171, 0.0405, 0.8836], ["Hf", 0.9607, 0.3212, 0.9349], ["La", 0.5496, 0.8714, 0.6759], ["O", 0.4014, 0.6803, 0.7907], ["La", 0.6806, 0.7013, 0.8084], ["La", 0.863, 0.0935, 0.8685], ["O", 0.1362, 0.6377, 0.8131]]}, "structure_after_r2scan": {"lattice_angstrom": [[9.228, 5.328, 0.0], [-9.228, 5.328, 0.0], [0.0, 0.0, 45.235]], "sites_fractional": [["Si", 0.9987, 0.5011, 0.607], ["Si", 0.1633, 0.8321, 0.6075], ["Si", 0.0019, 0.996, 0.6051], ["Si", 0.1585, 0.3264, 0.6065], ["Si", 0.3306, 0.6661, 0.6089], ["Si", 0.3336, 0.1671, 0.607], ["Si", 0.496, 0.4998, 0.6057], ["Si", 0.6671, 0.83, 0.6062], ["Si", 0.4956, 0.0004, 0.6077], ["Si", 0.6649, 0.3361, 0.6055], ["Si", 0.8344, 0.6664, 0.6034], ["Si", 0.8322, 0.1672, 0.5983], ["C", 0.1662, 0.667, 0.5931], ["C", 0.331, 0.9991, 0.5929], ["C", 0.1662, 0.1651, 0.5924], ["C", 0.3274, 0.4974, 0.5936], ["C", 0.4993, 0.8338, 0.5938], ["C", 0.498, 0.3336, 0.5918], ["C", 0.6651, 0.6648, 0.5913], ["C", 0.8342, 0.9998, 0.5922], ["C", 0.6637, 0.1666, 0.5928], ["C", 0.8325, 0.4984, 0.5915], ["C", 0.9995, 0.8321, 0.5908], ["C", 0.9981, 0.3344, 0.5912], ["Si", 0.1669, 0.6672, 0.5511], ["Si", 0.3324, 0.999, 0.5509], ["Si", 0.1675, 0.1665, 0.5505], ["Si", 0.3321, 0.4994, 0.5511], ["Si", 0.4986, 0.8327, 0.5513], ["Si", 0.4995, 0.3337, 0.5503], ["Si", 0.6657, 0.6658, 0.55], ["Si", 0.8337, 0.9996, 0.5495], ["Si", 0.6654, 0.1666, 0.5496], ["Si", 0.8332, 0.4998, 0.5501], ["Si", 0.0008, 0.8332, 0.5498], ["Si", 0.0004, 0.3344, 0.5494], ["C", 0.1667, 0.5, 0.5364], ["C", 0.3333, 0.8333, 0.5364], ["C", 0.1667, 1.0, 0.5364], ["C", 0.3333, 0.3333, 0.5364], ["C", 0.5, 0.6667, 0.5364], ["C", 0.5, 0.1667, 0.5364], ["C", 0.6667, 0.5, 0.5364], ["C", 0.8333, 0.8333, 0.5364], ["C", 0.6667, 1.0, 0.5364], ["C", 0.8333, 0.3333, 0.5364], ["C", 0.0, 0.6667, 0.5364], ["C", 0.0, 0.1667, 0.5364], ["Si", 0.1667, 0.5, 0.4945], ["Si", 0.3333, 0.8333, 0.4945], ["Si", 0.1667, 1.0, 0.4945], ["Si", 0.3333, 0.3333, 0.4945], ["Si", 0.5, 0.6667, 0.4945], ["Si", 0.5, 0.1667, 0.4945], ["Si", 0.6667, 0.5, 0.4945], ["Si", 0.8333, 0.8333, 0.4945], ["Si", 0.6667, 1.0, 0.4945], ["Si", 0.8333, 0.3333, 0.4945], ["Si", 0.0, 0.6667, 0.4945], ["Si", 0.0, 0.1667, 0.4945], ["C", 0.1667, 0.6667, 0.4806], ["C", 0.3333, 0.0, 0.4806], ["C", 0.1667, 0.1667, 0.4806], ["C", 0.3333, 0.5, 0.4806], ["C", 0.5, 0.8333, 0.4806], ["C", 0.5, 0.3333, 0.4806], ["C", 0.6667, 0.6667, 0.4806], ["C", 0.8333, 0.0, 0.4806], ["C", 0.6667, 0.1667, 0.4806], ["C", 0.8333, 0.5, 0.4806], ["C", 0.0, 0.8333, 0.4806], ["C", 0.0, 0.3333, 0.4806], ["Si", 0.1667, 0.6667, 0.4388], ["Si", 0.3333, 0.0, 0.4388], ["Si", 0.1667, 0.1667, 0.4388], ["Si", 0.3333, 0.5, 0.4388], ["Si", 0.5, 0.8333, 0.4388], ["Si", 0.5, 0.3333, 0.4388], ["Si", 0.6667, 0.6667, 0.4388], ["Si", 0.8333, 0.0, 0.4388], ["Si", 0.6667, 0.1667, 0.4388], ["Si", 0.8333, 0.5, 0.4388], ["Si", 0.0, 0.8333, 0.4388], ["Si", 0.0, 0.3333, 0.4388], ["C", 1.0, 0.5, 0.425], ["C", 0.1667, 0.8333, 0.425], ["C", 0.0, 0.0, 0.425], ["C", 0.1667, 0.3333, 0.425], ["C", 0.3333, 0.6667, 0.425], ["C", 0.3333, 0.1667, 0.425], ["C", 0.5, 0.5, 0.425], ["C", 0.6667, 0.8333, 0.425], ["C", 0.5, 1.0, 0.425], ["C", 0.6667, 0.3333, 0.425], ["C", 0.8333, 0.6667, 0.425], ["C", 0.8333, 0.1667, 0.425], ["Si", 1.0, 0.5, 0.3832], ["Si", 0.1667, 0.8333, 0.3832], ["Si", 0.0, 0.0, 0.3832], ["Si", 0.1667, 0.3333, 0.3832], ["Si", 0.3333, 0.6667, 0.3832], ["Si", 0.3333, 0.1667, 0.3832], ["Si", 0.5, 0.5, 0.3832], ["Si", 0.6667, 0.8333, 0.3832], ["Si", 0.5, 1.0, 0.3832], ["Si", 0.6667, 0.3333, 0.3832], ["Si", 0.8333, 0.6667, 0.3832], ["Si", 0.8333, 0.1667, 0.3832], ["C", 0.1667, 0.6667, 0.3692], ["C", 0.3333, 0.0, 0.3692], ["C", 0.1667, 0.1667, 0.3692], ["C", 0.3333, 0.5, 0.3692], ["C", 0.5, 0.8333, 0.3692], ["C", 0.5, 0.3333, 0.3692], ["C", 0.6667, 0.6667, 0.3692], ["C", 0.8333, 0.0, 0.3692], ["C", 0.6667, 0.1667, 0.3692], ["C", 0.8333, 0.5, 0.3692], ["C", 0.0, 0.8333, 0.3692], ["C", 0.0, 0.3333, 0.3692], ["H", 0.1667, 0.6667, 0.3456], ["H", 0.3333, 0.0, 0.3456], ["H", 0.1667, 0.1667, 0.3456], ["H", 0.3333, 0.5, 0.3456], ["H", 0.5, 0.8333, 0.3456], ["H", 0.5, 0.3333, 0.3456], ["H", 0.6667, 0.6667, 0.3456], ["H", 0.8333, 0.0, 0.3456], ["H", 0.6667, 0.1667, 0.3456], ["H", 0.8333, 0.5, 0.3456], ["H", 0.0, 0.8333, 0.3456], ["H", 0.0, 0.3333, 0.3456], ["Si", 0.0012, 0.4976, 0.0012], ["Si", 0.1697, 0.8374, 0.9993], ["Si", 0.9978, 0.997, 0.9998], ["Si", 0.166, 0.333, 0.9991], ["Si", 0.3353, 0.6688, 0.999], ["Si", 0.3379, 0.1693, 0.9981], ["Si", 0.5, 0.4993, 0.999], ["Si", 0.6682, 0.8321, 0.0008], ["Si", 0.5005, 0.005, 0.0007], ["Si", 0.6701, 0.3334, 0.0014], ["Si", 0.8361, 0.6637, 0.0006], ["Si", 0.8312, 0.1648, 0.0001], ["C", 0.1686, 0.6681, 0.0131], ["C", 0.3337, 0.0028, 0.0139], ["C", 0.1672, 0.1662, 0.012], ["C", 0.3333, 0.5, 0.0129], ["C", 0.5013, 0.8345, 0.0132], ["C", 0.5015, 0.3347, 0.0135], ["C", 0.6675, 0.6645, 0.0134], ["C", 0.8336, 0.9994, 0.0139], ["C", 0.6682, 0.1669, 0.0149], ["C", 0.8365, 0.5002, 0.0148], ["C", 0.0007, 0.833, 0.0138], ["C", 0.0005, 0.3307, 0.014], ["Si", 0.1673, 0.6672, 0.0552], ["Si", 0.3332, 0.0008, 0.0554], ["Si", 0.1667, 0.1664, 0.0548], ["Si", 0.3331, 0.4998, 0.0551], ["Si", 0.5, 0.8334, 0.0553], ["Si", 0.4998, 0.3333, 0.0553], ["Si", 0.6666, 0.6657, 0.0554], ["Si", 0.8333, 0.9999, 0.0556], ["Si", 0.667, 0.1666, 0.0559], ["Si", 0.834, 0.5002, 0.056], ["Si", 0.0002, 0.8333, 0.0555], ["Si", 0.0001, 0.3325, 0.0556], ["C", 0.1667, 0.5, 0.0695], ["C", 0.3333, 0.8333, 0.0695], ["C", 0.1667, 1.0, 0.0695], ["C", 0.3333, 0.3333, 0.0695], ["C", 0.5, 0.6667, 0.0695], ["C", 0.5, 0.1667, 0.0695], ["C", 0.6667, 0.5, 0.0695], ["C", 0.8333, 0.8333, 0.0695], ["C", 0.6667, 1.0, 0.0695], ["C", 0.8333, 0.3333, 0.0695], ["C", 0.0, 0.6667, 0.0695], ["C", 0.0, 0.1667, 0.0695], ["Si", 0.1667, 0.5, 0.1113], ["Si", 0.3333, 0.8333, 0.1113], ["Si", 0.1667, 1.0, 0.1113], ["Si", 0.3333, 0.3333, 0.1113], ["Si", 0.5, 0.6667, 0.1113], ["Si", 0.5, 0.1667, 0.1113], ["Si", 0.6667, 0.5, 0.1113], ["Si", 0.8333, 0.8333, 0.1113], ["Si", 0.6667, 1.0, 0.1113], ["Si", 0.8333, 0.3333, 0.1113], ["Si", 0.0, 0.6667, 0.1113], ["Si", 0.0, 0.1667, 0.1113], ["C", 0.1667, 0.6667, 0.1253], ["C", 0.3333, 0.0, 0.1253], ["C", 0.1667, 0.1667, 0.1253], ["C", 0.3333, 0.5, 0.1253], ["C", 0.5, 0.8333, 0.1253], ["C", 0.5, 0.3333, 0.1253], ["C", 0.6667, 0.6667, 0.1253], ["C", 0.8333, 0.0, 0.1253], ["C", 0.6667, 0.1667, 0.1253], ["C", 0.8333, 0.5, 0.1253], ["C", 0.0, 0.8333, 0.1253], ["C", 0.0, 0.3333, 0.1253], ["Si", 0.1667, 0.6667, 0.167], ["Si", 0.3333, 0.0, 0.167], ["Si", 0.1667, 0.1667, 0.167], ["Si", 0.3333, 0.5, 0.167], ["Si", 0.5, 0.8333, 0.167], ["Si", 0.5, 0.3333, 0.167], ["Si", 0.6667, 0.6667, 0.167], ["Si", 0.8333, 0.0, 0.167], ["Si", 0.6667, 0.1667, 0.167], ["Si", 0.8333, 0.5, 0.167], ["Si", 0.0, 0.8333, 0.167], ["Si", 0.0, 0.3333, 0.167], ["C", 1.0, 0.5, 0.1808], ["C", 0.1667, 0.8333, 0.1808], ["C", 0.0, 0.0, 0.1808], ["C", 0.1667, 0.3333, 0.1808], ["C", 0.3333, 0.6667, 0.1808], ["C", 0.3333, 0.1667, 0.1808], ["C", 0.5, 0.5, 0.1808], ["C", 0.6667, 0.8333, 0.1808], ["C", 0.5, 1.0, 0.1808], ["C", 0.6667, 0.3333, 0.1808], ["C", 0.8333, 0.6667, 0.1808], ["C", 0.8333, 0.1667, 0.1808], ["Si", 1.0, 0.5, 0.2226], ["Si", 0.1667, 0.8333, 0.2226], ["Si", 0.0, 0.0, 0.2226], ["Si", 0.1667, 0.3333, 0.2226], ["Si", 0.3333, 0.6667, 0.2226], ["Si", 0.3333, 0.1667, 0.2226], ["Si", 0.5, 0.5, 0.2226], ["Si", 0.6667, 0.8333, 0.2226], ["Si", 0.5, 1.0, 0.2226], ["Si", 0.6667, 0.3333, 0.2226], ["Si", 0.8333, 0.6667, 0.2226], ["Si", 0.8333, 0.1667, 0.2226], ["C", 0.1667, 0.6667, 0.2366], ["C", 0.3333, 0.0, 0.2366], ["C", 0.1667, 0.1667, 0.2366], ["C", 0.3333, 0.5, 0.2366], ["C", 0.5, 0.8333, 0.2366], ["C", 0.5, 0.3333, 0.2366], ["C", 0.6667, 0.6667, 0.2366], ["C", 0.8333, 0.0, 0.2366], ["C", 0.6667, 0.1667, 0.2366], ["C", 0.8333, 0.5, 0.2366], ["C", 0.0, 0.8333, 0.2366], ["C", 0.0, 0.3333, 0.2366], ["H", 0.1667, 0.6667, 0.2602], ["H", 0.3333, 0.0, 0.2602], ["H", 0.1667, 0.1667, 0.2602], ["H", 0.3333, 0.5, 0.2602], ["H", 0.5, 0.8333, 0.2602], ["H", 0.5, 0.3333, 0.2602], ["H", 0.6667, 0.6667, 0.2602], ["H", 0.8333, 0.0, 0.2602], ["H", 0.6667, 0.1667, 0.2602], ["H", 0.8333, 0.5, 0.2602], ["H", 0.0, 0.8333, 0.2602], ["H", 0.0, 0.3333, 0.2602], ["La", 0.1392, 0.5117, 0.6807], ["O", 0.7939, 0.6627, 0.6938], ["La", 0.2865, 0.8871, 0.7282], ["O", 0.0566, 0.6394, 0.8773], ["O", 0.6862, 0.8715, 0.72], ["O", 0.9933, 0.1783, 0.9102], ["Hf", 0.628, 0.7014, 0.8817], ["O", 0.505, 0.398, 0.8062], ["O", 0.6569, 0.3406, 0.6419], ["O", 0.3091, 0.1005, 0.7046], ["La", 0.8247, 0.5153, 0.7298], ["La", 0.0586, 0.8512, 0.8616], ["O", 0.7091, 0.6104, 0.9069], ["O", 0.8318, 0.165, 0.9638], ["Hf", 0.8297, 0.8099, 0.9382], ["Hf", 0.4749, 0.1682, 0.6749], ["O", 0.5905, 0.3625, 0.6955], ["O", 0.8472, 0.3786, 0.9104], ["O", 0.4826, 0.934, 0.7664], ["La", 0.3536, 0.3077, 0.8526], ["O", 0.7247, 0.8658, 0.7778], ["La", 0.8265, 0.4242, 0.8622], ["O", 0.6812, 0.3386, 0.9659], ["Hf", 0.5277, 0.7729, 0.7515], ["O", 0.0782, 0.0357, 0.7571], ["O", 0.0734, 0.7179, 0.7011], ["Hf", 0.3607, 0.8347, 0.8046], ["O", 0.5017, 0.0175, 0.9652], ["O", 0.5385, 0.5903, 0.7572], ["O", 0.0017, 0.4852, 0.9651], ["La", 0.5169, 0.2054, 0.7806], ["O", 0.5516, 0.0653, 0.7026], ["O", 0.4942, 0.5705, 0.8507], ["O", 0.8407, 0.6613, 0.9638], ["O", 0.8844, 0.7295, 0.7635], ["O", 0.8867, 0.1247, 0.7459], ["O", 0.981, 0.5157, 0.7701], ["O", 0.4473, 0.6753, 0.9044], ["O", 0.9938, 0.9681, 0.6994], ["O", 0.9981, 0.4933, 0.6424], ["La", 0.1715, 0.106, 0.9252], ["O", 0.4206, 0.047, 0.8204], ["O", 0.3327, 0.6686, 0.645], ["O", 0.3528, 0.3589, 0.9071], ["O", 0.555, 0.2689, 0.8678], ["O", 0.1464, 0.8318, 0.6432], ["Hf", 0.7696, 0.1735, 0.7188], ["O", 0.9994, 0.8529, 0.9111], ["O", 0.9064, 0.3755, 0.7063], ["O", 0.3792, 0.2769, 0.7564], ["O", 0.5009, 0.0204, 0.6438], ["La", 0.2528, 0.5975, 0.8617], ["O", 0.1445, 0.2812, 0.6981], ["Hf", 0.8695, 0.9159, 0.745], ["La", 0.9954, 0.3113, 0.7865], ["O", 0.8804, 0.6408, 0.8252], ["O", 0.1636, 0.3392, 0.9616], ["Hf", 0.9897, 0.8049, 0.6729], ["O", 0.2087, 0.8545, 0.7771], ["O", 0.3446, 0.1738, 0.6429], ["Hf", 0.2043, 0.1933, 0.7311], ["O", 0.5035, 0.5082, 0.6421], ["Hf", 0.3321, 0.5065, 0.9347], ["La", 0.558, 0.9151, 0.9313], ["O", 0.9997, 0.9822, 0.6413], ["O", 0.3051, 0.9804, 0.8887], ["O", 0.2238, 0.3838, 0.8169], ["O", 0.717, 0.272, 0.7522], ["O", 0.9835, 0.9819, 0.963], ["Hf", 0.0182, 0.6873, 0.791], ["O", 0.1176, 0.3003, 0.6416], ["O", 0.346, 0.1832, 0.9618], ["O", 0.3787, 0.7306, 0.7171], ["O", 0.1709, 0.8435, 0.9635], ["O", 0.7438, 0.8849, 0.9069], ["O", 0.8169, 0.1078, 0.6784], ["Hf", 0.4759, 0.0469, 0.8644], ["O", 0.8934, 0.2823, 0.8359], ["O", 0.7827, 0.8257, 0.851], ["O", 0.4261, 0.8339, 0.8476], ["Hf", 0.0054, 0.1297, 0.6712], ["O", 0.6851, 0.8295, 0.6413], ["La", 0.5764, 0.3622, 0.9288], ["La", 0.0628, 0.6664, 0.9302], ["Hf", 0.365, 0.4436, 0.7812], ["O", 0.8413, 0.6624, 0.6398], ["O", 0.6774, 0.828, 0.9642], ["Hf", 0.6625, 0.5134, 0.6643], ["O", 0.1563, 0.4911, 0.9134], ["O", 0.1181, 0.0934, 0.8627], ["O", 0.4907, 0.4983, 0.9621], ["O", 0.1895, 0.3572, 0.7554], ["O", 0.343, 0.6691, 0.9623], ["O", 0.642, 0.0596, 0.8857], ["Hf", 0.9648, 0.3168, 0.935], ["La", 0.553, 0.8613, 0.6754], ["O", 0.4002, 0.6708, 0.7906], ["La", 0.6846, 0.6724, 0.8082], ["La", 0.8752, 0.0789, 0.868], ["O", 0.1636, 0.683, 0.8209]]}, "definitions": "The barrier for holes is the channel's valence edge less the insulator's, and that for electrons is the insulator's conduction edge less the channel's. By our own rule, the glass's valence edge passes over one filled level for every 20 anions, which in oxides usually puts it 0.2 to 0.7 eV under the highest, and with nitrogen can put it further. Its conduction edge passes over up to as many empty levels that are spread over fewer than ten atoms.", "run_times": ["r²SCAN and HSE06 on the channel's crystal (8 atoms): 8 s on 16 vCPUs (Intel Xeon).", "melt, quench and vibrations of the glass with PET-MAD, 6 runs (99 atoms): 818 to 2,254 s each on 4 vCPUs (AMD EPYC, Intel Xeon).", "r²SCAN relaxation of the glass in the DFT code, 6 runs (99 atoms): 129 to 934 s each on 16 vCPUs (AMD EPYC, Intel Xeon).", "levels of the glass in the DFT code, once with HSE06 and twice with dielectric-dependent PBE0, 6 runs (99 atoms): 466 to 1,230 s each on 16 vCPUs (AMD EPYC, Intel Xeon).", "melt and quench of the insulator on the channel with PET-MAD, 10 runs (268 atoms): 567 to 1,858 s each on 16 vCPUs (AMD EPYC, Intel Xeon).", "r²SCAN relaxation of the stack in the DFT code, 10 runs (364 atoms): 276 to 1,226 s each on 16 vCPUs (AMD EPYC, Intel Xeon)."]}